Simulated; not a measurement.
{"formula": "Sr2PtAu3Sn4", "space_group": "P-4m2", "property": "Mössbauer parameters", "of": {"nucleus": "197Au"}, "method": {"name": "r²SCAN", "program": "dft", "known_error": "Those of linear gold(I) were 11 to 38% too small, and those of square-planar gold(III) up to 1.9 mm/s off, most of all where the measured one is near zero."}, "notes": ["Spin–orbit coupling is left out, which can move the gradients at and beside Pt, Au and Sn. In our tests it moved some heavy elements' by next to nothing, and Bi's in Bi₂Se₃ by over half.", "The line was fitted to shifts from −1.47 to +2.45 mm/s, so one outside that range may be further off."], "caution": "Some of these results are doubtful; see the notes after them.", "structure": {"cell": {"a": 4.712, "c": 11.144}, "sites": [["Sr", "2g", 0, 0.5, 0.2372], ["Pt", "1a", 0, 0, 0], ["Au", "1b", 0.5, 0.5, 0], ["Au", "2g", 0, 0.5, 0.6387], ["Sn", "1c", 0.5, 0.5, 0.5], ["Sn", "1d", 0, 0, 0.5], ["Sn", "2g", 0, 0.5, 0.8799]], "relaxed_in": "r²SCAN", "starting_structure": "a calculated one from the Alexandria database"}, "values": {"sites": {"Au1": {"isomer_shift_mm_per_s": null, "quadrupole_splitting_mm_per_s": -0.09}, "Au2": {"isomer_shift_mm_per_s": null, "quadrupole_splitting_mm_per_s": -0.39, "Vzz_1e21_V_per_m2": -3.68, "asymmetry": 0.25, "Vzz_axis": "along c (towards a neighbouring Sn)"}}}, "ground_state": {"method": "r²SCAN", "program": "dft", "energy_above_hull_meV_per_atom": 35, "magnetic_order": "none"}, "notes_on_the_results": {"notes": ["The parameters are for atoms at rest. Velocities are for the γ ray of 77.3 keV. The splitting has the sign of eQVzz, for the ground level's tabulated quadrupole moment Q of +547 mb (Stone, IAEA, INDC(NDS)-0833, 2021). A site's number counts its element's sites in the structure's order.", "At Au1 the isomer shift comes out as +2.86 mm/s.", "At Au1, a coarser mesh of k-points changes the quadrupole splitting by 0.03 mm/s.", "So its gradient, in 10²¹ V/m², isn't given as a value: Vzz = −0.87 along c and η = 0.", "At Au2 the isomer shift comes out as +3.45 mm/s.", "By Löwdin's projections in the DFT code, Au1's d orbitals hold 9.64 electrons, and dxy + dx²−y² − (dxz + dyz)/2 − dz² is 0.00, with z along the axis of Vzz; Au2's d orbitals hold 9.63 electrons, and dxy + dx²−y² − (dxz + dyz)/2 − dz² is 0.00, with z along the axis of Vzz. These counts move charge from anions to cations, so they compare only between sites with like neighbours, and to about 0.03 electron. A positive imbalance makes Vzz more positive, but uneven p orbitals, which aren't counted, often outweigh it.", "The isomer shift is against a source in Pt, from the density at the nucleus by a straight line that is fitted to the measured shifts of 12 sites. It misses those by nearly a fifth of their range, so the shift isn't given as a value."]}, "run_times": {"this_property": ["r²SCAN single point with electric field gradients (10 atoms, 1,620 k-points): 7.3 min on 4 vCPUs (Intel Xeon).", "r²SCAN single point with electric field gradients on a coarser k-mesh as a check (10 atoms, 768 k-points): 2.6 min on 4 vCPUs (Intel Xeon).", "r²SCAN single point (10 atoms, 384 k-points): 52 s on 4 vCPUs (AMD EPYC).", "Together these used 43 vCPU-minutes."]}}